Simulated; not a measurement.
{"formula": "RbAgPu2Se4", "space_group": "Cmcm", "property": "relaxed structure and formation energy", "method": {"name": "r²SCAN+rVV10", "program": "dft", "known_error": "On compounds of Pa to Cm in our tests, with or without rVV10, it missed over 50 measured formation enthalpies by 0.07 to 0.08 eV per atom and 147 volumes by 2.2% on average."}, "notes": ["A learned potential took the relaxation's first steps, and DFT finished it. No distortion of lower symmetry was looked for, except any that an order of spins or orbitals brings, so the crystal may be unstable against one.", "The values with spin–orbit coupling rest on a further run, with no atom moved and the spins started along c. All the others leave it out. With Pa to Cm we haven't tested the coupling's effect on the formation energy against measurement, and it can differ much between functionals and between programs.", "The hull is built from a list of measured and predicted phases of these elements, in the same method. Most of those were relaxed by a learned potential and then loosely by DFT, which in a few left the potential's cell as it was.", "In our tests the cohesive energies of 22 transition metals missed by 0.4 eV per atom on average, and a compound carries its elements' errors in proportion.", "In our tests the cohesive energies of Th to Cm missed by up to 1 eV per atom.", "The density takes Pu's mass number as 244.", "A label such as Se1 counts that element's sites, in the structure's order.", "The formation energy is relative to bcc Rb, fcc Ag, distorted δ-Pu (not its usual form, antiferromagnetic in r²SCAN+rVV10, unlike the real metal) and trigonal Se.", "Our list of phases has no other structure of this formula, so none was compared.", "A partly filled 5f shell has several states in r²SCAN, and a calculation can end in one that is up to 0.1 eV per atom above the lowest, with another gap and another ranking of the magnetic orders.", "The moments on plutonium are the spins alone, without the orbital moment, which opposes the spin and is usually as large or larger. The real moments on plutonium, and their order, may be quite different, or they may vanish. With five 5f electrons plutonium's real moment is about 1 μB at most, and with six it is zero, so a larger spin here doesn't mean a larger real moment.", "Plutonium has no stable isotope, so this crystal is radioactive.", "Its two gaps alone don't show whether spin–orbit coupling has inverted the bands.", "r²SCAN+rVV10 can choose the wrong magnetic order, or give one to a crystal that really has none."], "caution": "Some of these results are doubtful; see the notes after them.", "values": {"formation_energy_eV_per_atom": -1.545, "energy_above_hull_meV_per_atom": 4, "cohesive_energy_eV_per_atom": 4.32, "band_gap_eV": 0.12, "gap_is_direct": true, "least_direct_gap_eV": 0.12, "density_g_per_cm3": 7.3, "volume_Å3_per_atom": 28.35, "magnetic_order": "ferromagnetic", "kind_of_order_is_decided_in_this_method": false, "net_moment_μB_per_formula_unit": 10.0, "formation_energy_with_spin_orbit_eV_per_atom": -1.519, "band_gap_with_spin_orbit_eV": 0.11, "dimensions_of_bonding": 3, "is_polar": false, "nearest_neighbours_Å": {"Ag–Se": 2.61, "Pu–Se": 2.92, "Rb–Se": 3.3}, "neighbours": {"Rb": "8 Se (2 at 3.30, 4 at 3.48 and 2 at 4.06 Å) and 3 Ag (2 at 3.86 and 1 at 4.02 Å) [1 more Se at 4.71 Å]", "Ag": "4 Se at 2.61 Å [AgSe₄ tetrahedron]", "Pu": "6 Se (3 at 2.92, 1 at 2.94 and 2 at 3.00 Å) [PuSe₆ octahedron, angles 80 to 94°]", "Se1": "4 Pu at 3.00 Å and 2 Rb at 4.06 Å", "Se2": "2 Ag at 2.61 Å (110° apart), 2 Pu at 2.94 Å and 2 Rb at 3.30 Å", "Se3": "1 Ag at 2.61 Å, 3 Pu at 2.92 Å and 2 Rb at 3.48 Å"}, "shortest_distances_of_other_pairs_Å": {"Ag–Pu": 3.49}, "lowest_mixture_of_other_formulas": [{"formula": "RbAgPuSe3", "space_group": "Cmcm", "share_of_atoms": 0.375, "formation_energy_eV_per_atom": -1.309, "structure_is_by_analogy": true}, {"formula": "Pu2Se3", "space_group": "Pnma", "share_of_atoms": 0.312, "formation_energy_eV_per_atom": -1.929, "structure_is_from": "the Materials Project"}, {"formula": "RbPuSe2", "space_group": "R-3m", "share_of_atoms": 0.25, "formation_energy_eV_per_atom": -1.82, "structure_is_by_analogy": true}, {"formula": "Ag", "share_of_atoms": 0.062}], "energy_above_that_mixture_meV_per_atom": 4}, "structure": {"cell": {"a": 4.27, "b": 14.469, "c": 14.681}, "sites": [["Rb", "4c", 0, 0.1193, 0.25], ["Ag", "4c", 0, 0.8418, 0.25], ["Pu", "8f", 0, 0.3699, 0.0637], ["Se", "4a", 0, 0, 0], ["Se", "4c", 0, 0.4451, 0.25], ["Se", "8f", 0, 0.2616, 0.6041]], "relaxed_in": "r²SCAN+rVV10", "before_relaxation": {"source": "a calculated one from the Alexandria database", "space_group": "Cmcm", "cell": {"a": 4.288, "b": 14.354, "c": 14.814}, "sites": [["Rb", "4c", 0, 0.117, 0.25], ["Ag", "4c", 0, 0.8378, 0.25], ["Pu", "8f", 0, 0.3691, 0.0636], ["Se", "4a", 0, 0, 0], ["Se", "4c", 0, 0.4409, 0.25], ["Se", "8f", 0, 0.2622, 0.6013]]}}, "notes_on_the_results": {"notes": ["Through its 4 Se, Ag shares edges with 4 Pu, and corners with 2 Ag (Ag–Se–Ag 110°) and 2 Pu. Through its 6 Se, Pu shares edges with 2 Ag and 5 Pu, and corners with 1 Ag and 3 Pu (Pu–Se–Pu 137 to 180°). That count leaves out Rb.", "The magnetic order is undecided, since the lowest states are too close to rank with confidence.", "The gap depends on the order: in r²SCAN+rVV10 and on the same k-points, another state, with opposed spins and no net moment, has a gap that is 0.42 eV wider.", "The band gap is direct, at Γ. Both edges of the gap belong to the majority spin. The conduction bands are as low at the zone-boundary point k = (0.5, 0.5, 0), to within 0.01 eV. r²SCAN puts the filled 5f levels of plutonium too high and the empty ones too low, so the real gap may be much wider than r²SCAN's. Here k is in the reciprocal axes of the conventional cell."]}, "run_times": {"relaxation_and_ground_state": ["The learned potential PET-OMat, first guess at the structure, which DFT may not use (16 atoms): 7 s on 4 vCPUs (AMD EPYC).", "r²SCAN+rVV10 single point (16 atoms, 24 k-points, spin-polarised): 77 s on 4 vCPUs (AMD EPYC).", "r²SCAN+rVV10 single point, 17 runs (spin-polarised): from 21 s (16 atoms, 48 k-points, light settings) to 3.0 min (16 atoms, 96 k-points) on 16 vCPUs (AMD EPYC), summing to 17 min.", "r²SCAN+rVV10 relaxation, 2 runs (16 atoms, 96 k-points, spin-polarised): 3.8 min (6 steps) and 21 min (8 steps) on 16 vCPUs (AMD EPYC).", "r²SCAN+rVV10 single point with band energies, 3 runs (16 atoms, spin-polarised): from 35 s (24 k-points, bands at 14 k-points) to 88 s (96 k-points, bands at 84 k-points) on 16 vCPUs (AMD EPYC), summing to 3.2 min.", "r²SCAN+rVV10+SOC single point with band energies, 2 runs (16 atoms, 24 k-points): 3.8 min (bands at 14 k-points) and 14 min (with a search for the band edges over many further k-points) on 16 vCPUs (AMD EPYC).", "Together these used 17 vCPU-hours."]}}